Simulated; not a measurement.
{"formula": "Ti3TcZn2", "space_group": "P4/mmm", "property": "Bader charges", "method": {"name": "r²SCAN, with Bader's analysis of the density", "program": "our DFT code", "known_error": "In our tests on over 100 crystals, our DFT code's and VASP's mean charges of an element differed by 0.01 e in the median, and by about 0.3 e at most, in perchlorates, where our DFT code's match a calculation with all the electrons."}, "notes": ["Sites are numbered by element in the order of the structure's list, and are given only where an element's atoms differ by 0.05 e or more.", "A Bader charge is not an oxidation state: in a salt it's usually smaller, and in an alloy it also counts how the atoms share the space.", "Our own script averages the atoms' charges, and gives any maximum of the density on a bond between two like atoms of a non-metal or metalloid to those atoms.", "Electrons between the atoms, as in an electride, count as an atom's unless the density has a maximum there."], "caution": "The crystal's structure or ground state is in some doubt; see the notes after the results.", "values": {"mean_charges_e": {"Ti": 1.21, "Tc": -1.54, "Zn": -1.04}, "charges_of_unlike_sites_e": {"Ti1": 1.1, "Ti2": 1.26}, "mean_basin_volumes_Å3": {"Ti": 11.0, "Tc": 21.1, "Zn": 18.5}}, "structure": {"cell": {"a": 3.149, "c": 9.2}, "sites": [["Ti", "1a", 0, 0, 0], ["Ti", "2g", 0, 0, 0.3425], ["Tc", "1d", 0.5, 0.5, 0.5], ["Zn", "2h", 0.5, 0.5, 0.1715]], "relaxed_in": "r²SCAN", "starting_structure": "a calculated one from the Open Quantum Materials Database"}, "ground_state": {"method": "r²SCAN", "program": "our DFT code", "energy_above_hull_meV_per_atom": 5, "magnetic_order": "antiferromagnetic", "kind_of_order_is_decided_in_this_method": false}, "notes_on_the_results": {"notes": ["The remaining notes are on the crystal's structure and ground state.", "The magnetic order is undecided, since the lowest states are too close to rank with confidence. DFT often gives a metal weak moments that the real one lacks, so this one's may not be real.", "In its magnetic order, a distortion strains the crystal by up to 0.3%, which is averaged out in the structure that is given."]}, "run_times": {"this_property": ["Our DFT code, r²SCAN single point with Bader charges (12 atoms, 512 k-points, spin-polarised): 25 s on 16 vCPUs (AMD EPYC)."]}}